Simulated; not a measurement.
{"formula": "SrSiO3", "space_group": "C2/c", "property": "point defect", "of": {"defect": "Li on Sr's site", "site": ["Sr", "8f", 0.0869, 0.2404, 0.4991]}, "method": {"name": "r²SCAN supercell at one k-point, searched from several starting structures in PBEsol, corrected for its size, and set against HSE06's band edges", "program": "VASP 6.6.1, with our DFT code for the band edges and the permittivity, and pydefect 0.10.1 for the correction", "known_error": "Twenty-four acceptors' levels were 0.26 eV from measured ones on average, and mostly too deep, and localised holes were up to 0.8 eV too deep; formation energies were 0.5 eV off for Schottky and Frenkel pairs, nearly all in halides, and a like calculation of neutral oxygen vacancies was 0.8 eV off."}, "notes": ["Places off the site weren't searched at a charge of −1, and so small an ion may lie lower at one. Only the nearest neighbours are listed, so longer bonds may be left out. HSE06 often makes so wide a gap too narrow, by a few tenths of an eV or, in the widest, by over 2 eV, so levels may lie further from one edge or both than is given, and one just inside the true gap may be missed. The edges' error also passes into the formation energies of charged states, and of those with a shallow or localised carrier.", "The remaining notes are on the crystal's structure and ground state.", "The gap in r²SCAN is typically 20 to 30% too narrow, by our tests."], "caution": "Some of these results are doubtful; see the notes after them.", "values": {"host_band_gap_eV": 6.42, "stable_charges": [0, -1], "further_charges_may_be_stable": true, "transition_levels": [{"charges": "0/-1", "above_valence_band_eV": 1.91, "below_conduction_band_eV": 4.51, "kind": "hole localised at the defect"}], "formation_energy_with_fermi_level_at_valence_band_top_eV": {"0": 2.21, "-1": 4.12}, "formation_energy_with_fermi_level_in_mid_gap_eV": 0.91, "growth_for_these_energies": {"favours_the_defect": "most", "chemical_potentials_from_elements_at_0_K_eV": {"Li": -3.11, "Sr": -6.16}, "in_equilibrium_with": ["O₂ gas at 1000 K and 1 bar", "solid Li₂Si₂O₅ from the Materials Project"]}, "unpaired_electrons": {"0": 1, "-1": 0}, "capture_of_a_carrier": {"charge_before": 0, "captures": "electron", "zero_phonon_line_eV": 4.51, "relaxation_energy_eV": 1.35, "mean_phonon_energy_meV": 75, "huang_rhys_factor": 18.1, "classical_barrier_to_nonradiative_capture_eV": 1.86, "emission_peak_if_radiative_eV": 3.16, "emission_width_at_300_K_eV": 0.79}}, "structure": {"cell": {"a": 12.346, "b": 7.152, "c": 10.892, "beta": 111.61}, "sites": [["Sr", "4c", 0.25, 0.25, 0], ["Sr", "8f", 0.0869, 0.2404, 0.4991], ["Si", "4e", 0, 0.8316, 0.25], ["Si", "8f", 0.1239, 0.4579, 0.2463], ["O", "4e", 0, 0.3686, 0.25], ["O", "8f", 0.0472, 0.0654, 0.8892], ["O", "8f", 0.1067, 0.3105, 0.7482], ["O", "8f", 0.127, 0.4079, 0.105], ["O", "8f", 0.2224, 0.4059, 0.3846]], "relaxed_in": "r²SCAN", "starting_structure": "a measured one from the Crystallography Open Database"}, "ground_state": {"method": "r²SCAN", "program": "our DFT code", "energy_above_hull_meV_per_atom": 0, "magnetic_order": "none"}, "notes_on_the_results": {"notes": ["Charges from +1 to −1 were calculated, in a supercell of 90 atoms whose images lie 10.9 Å apart. There, at one mean-value k-point, away from Γ, VASP relaxed seven defect structures with PBEsol, and then, with r²SCAN, the best at each charge that the defect held. A relaxation stops, often at its first step in the second functional, once it is predicted to gain under 4 meV more in the first or 8 meV in the second, and that gain is counted. One that runs out of steps may have up to 50 meV left. The size correction (after Kumagai and Oba) uses a static permittivity of 6.4 to 7.6 by axis. Of two sites it is on the one that is lowest at a charge of −1, by 0.12 eV in PBEsol. Its other charges were started only there, and on another site its levels may differ.", "Aligned by the mean electrostatic potential, HSE06's valence-band top lies 0.80 eV below r²SCAN's, and its conduction-band bottom 0.29 eV above r²SCAN's, whose gap is 5.32 eV with the supercell's settings. Unless it is said below, a deep level stays put while those edges move, so its depth changes by that edge's shift.", "At the level (0/−1) the hole is localised on a single O (one with 1 Si and 2 Sr neighbours). Its energy is taken from the orbital that it empties, in the distorted cell with that orbital filled, since r²SCAN would spread it out, and moves with the valence-band top from r²SCAN to HSE06. It isn't known whether the defect can turn positive, since no starting structure put a second hole into the first one's distortion.", "At a charge of −1, it has 3 O at 1.92 to 2.77 Å, where Sr had 8 O at 2.45 to 2.74 Å (of which 5 O are now 2.88 to 3.61 Å away), and lies 0.8 Å off the site. At a charge of 0 the defect has the localised hole. 83% of its orbital is on one O, with 9% on another O nearby. The first O's bond to Si, of 1.58 Å, lengthens by 0.06 Å, and its 2 bonds to Sr, of 2.39 to 2.63 Å, lengthen by between 0.14 and 0.41 Å. The O moves 0.28 Å relative to those neighbours. Farther out, one Li at 3.06 Å moves most, by 0.46 Å outwards.", "At a charge of 0 the defect can capture an electron from the conduction-band bottom, which frees 4.51 eV. The atoms then move, by 3.4 amu^½ Å in mass-weighted distance, and give 1.35 eV to phonons, so the emission peaks at 3.16 eV. Of that relaxation, 0.42 eV is the correction for the cell's size, mostly for the ions' polarisation beyond it. The motion and its forces are only those within the cell. By the forces that set off that motion, the phonons' mean energy is 75 meV, and so the Huang–Rhys factor is 18. That makes the band 0.75 eV wide at half its height in the cold, and 0.79 eV at 300 K. The two states' parabolas cross 1.9 eV up, which is the classical barrier to capture without light. Any error in HSE06's gap passes into these energies. Stiff modes rule the phonons' mean energy, so the Huang–Rhys factor is a lower bound. In our tests in GaN, this method's emission peaks were 0.15 to 0.9 eV too low.", "By this method a hole also traps itself in the perfect crystal, by 0.90 eV, so no more than the rest of its depth binds it to the defect.", "O₂ is taken as no richer than at 1000 K and 1 bar, and all else is at 0 K. With the Fermi level less than 2.30 eV below the conduction-band bottom its energy is below zero, so it would form until it had pushed the Fermi level back."]}, "run_times": {"this_property": ["Our DFT code, r²SCAN single point (30 atoms, 24 k-points): 13 s on 4 vCPUs (AMD EPYC).", "Our DFT code, HSE06 single point with band energies (30 atoms, 15 k-points, bands at 1 k-point): 87 s on 16 vCPUs (AMD EPYC).", "Our DFT code, r²SCAN single point with band energies (30 atoms, 48 k-points, bands at 4 k-points): 8 s on 16 vCPUs (AMD EPYC).", "Our DFT code, r²SCAN DFPT Γ-point phonons, permittivity and Born charges with their ground state (30 atoms, 24 k-points, further k-points of its own for the field's response): 66 s on 16 vCPUs (AMD EPYC).", "pydefect, finite-size charge corrections, 17 runs: 2 to 3 s each on 4 vCPUs, summing to 41 s.", "Its runs, timed or not, include those on the perfect crystal, and any on an element, but not those behind its hull of competing phases."]}}